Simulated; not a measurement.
{"formula": "Ca4NiAu", "space_group": "C2/c", "property": "Bader charges", "method": {"name": "r²SCAN, with Bader's analysis of the density", "program": "our DFT code", "known_error": "In our tests on over 100 crystals, our DFT code's and VASP's mean charges of an element differed by 0.01 e in the median, and by about 0.3 e at most, in perchlorates, where our DFT code's match a calculation with all the electrons."}, "notes": ["A Bader charge is not an oxidation state: in a salt it's usually smaller, and in an alloy it also counts how the atoms share the space.", "Our own script averages the atoms' charges, and gives any maximum of the density on a bond between two like atoms of a non-metal or metalloid to those atoms.", "Electrons between the atoms, as in an electride, count as an atom's unless the density has a maximum there.", "The values leave out spin–orbit coupling."], "caution": "The crystal's structure or ground state is in some doubt; see the notes after the results.", "values": {"mean_charges_e": {"Ca": 1.18, "Ni": -2.13, "Au": -2.6}, "mean_basin_volumes_Å3": {"Ca": 18.9, "Ni": 40.1, "Au": 55.1}}, "structure": {"cell": {"a": 9.285, "b": 13.572, "c": 6.525, "beta": 123.82}, "sites": [["Ca", "8f", 0.1236, 0.1775, 0.0949], ["Ca", "8f", 0.2049, 0.4417, 0.2728], ["Ni", "4e", 0, 0.0024, 0.25], ["Au", "4e", 0, 0.6347, 0.25]], "relaxed_in": "r²SCAN", "starting_structure": "a calculated one from the Alexandria database"}, "ground_state": {"method": "r²SCAN", "program": "our DFT code", "energy_above_hull_meV_per_atom": 64, "magnetic_order": "antiferromagnetic", "kind_of_order_is_decided_in_this_method": false}, "notes_on_the_results": {"notes": ["The remaining notes are on the crystal's structure and ground state.", "The magnetic order is undecided, since the lowest states are too close to rank with confidence. DFT often gives a metal weak moments that the real one lacks, so this one's may not be real."]}, "run_times": {"this_property": ["Our DFT code, r²SCAN single point with Bader charges (24 atoms, 144 k-points, spin-polarised): 4.6 min on 16 vCPUs (AMD EPYC)."]}}